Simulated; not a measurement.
{"formula": "LaPdAl2", "space_group": "Cmcm", "property": "relaxed structure and formation energy", "method": {"name": "r²SCAN", "program": "dft", "known_error": "On alloys and other crystals with few anions or none in our tests, it missed measured formation enthalpies by 0.05 eV per atom and volumes by 1.5% on average. Its competing phases and elements may have used one too. Put on one zero, their energies agreed within 0.13 meV per atom in nine of ten, but about one magnetic run in fifty ended in another state."}, "notes": ["A learned potential took the relaxation's first steps, and DFT finished it. No distortion of lower symmetry was looked for, except any that an order of spins or orbitals brings, so the crystal may be unstable against one.", "The hull is built from a list of measured and predicted phases of these elements, in the same method. Most of those were relaxed by a learned potential and then loosely by DFT, which in a few left the potential's cell as it was.", "In our tests the cohesive energies of 22 transition metals missed by 0.4 eV per atom on average, and a compound carries its elements' errors in proportion.", "The states at the Fermi level are averaged over about 0.1 eV.", "The formation energy is relative to double hcp La, fcc Pd (ferromagnetic in r²SCAN, unlike the real metal; the moments lower that metal by about 10 meV per Pd atom) and fcc Al.", "Our list of phases has no other structure of this formula, so none was compared."], "structure": {"cell": {"a": 4.255, "b": 11.4, "c": 7.091}, "sites": [["La", "4c", 0, 0.0551, 0.25], ["Pd", "4c", 0, 0.7832, 0.25], ["Al", "8f", 0, 0.3299, 0.0579]], "relaxed_in": "r²SCAN", "before_relaxation": {"source": "a calculated one from the Alexandria database", "space_group": "Cmcm", "cell": {"a": 4.276, "b": 11.265, "c": 7.12}, "sites": [["La", "4c", 0, 0.0575, 0.25], ["Pd", "4c", 0, 0.7825, 0.25], ["Al", "8f", 0, 0.3358, 0.0573]]}}, "values": {"formation_energy_eV_per_atom": -0.781, "energy_above_hull_meV_per_atom": 5, "cohesive_energy_eV_per_atom": 4.58, "band_gap_eV": 0.0, "states_at_fermi_level_per_eV_per_atom": 0.47, "unenhanced_sommerfeld_coefficient_mJ_per_K2_per_mol_of_atoms": 1.11, "density_g_per_cm3": 5.78, "volume_Å3_per_atom": 21.5, "magnetic_order": "none", "dimensions_of_bonding": 3, "is_polar": false, "nearest_neighbours_Å": {"Pd–Al": 2.54, "La–Pd": 3.1}, "neighbours": {"La": "3 Pd (1 at 3.10 and 2 at 3.36 Å), 10 Al (4 at 3.32, 2 at 3.42 and 4 at 3.60 Å) and 2 La at 3.76 Å", "Pd": "6 Al (2 at 2.54 and 4 at 2.58 Å) and 3 La (1 at 3.10 and 2 at 3.36 Å)", "Al": "3 Pd (1 at 2.54 and 2 at 2.58 Å), 3 Al (1 at 2.72 and 2 at 2.92 Å) and 5 La (2 at 3.32, 1 at 3.42 and 2 at 3.60 Å)"}, "lowest_mixture_of_other_formulas": [{"formula": "La3Pd2Al7", "space_group": "R-3m", "share_of_atoms": 0.5, "formation_energy_eV_per_atom": -0.714, "structure_is_from": "Alexandria"}, {"formula": "LaPdAl", "space_group": "Pnma", "share_of_atoms": 0.25, "formation_energy_eV_per_atom": -0.838, "structure_is_by_analogy": true}, {"formula": "LaPd2Al3", "space_group": "P6/mmm", "share_of_atoms": 0.25, "formation_energy_eV_per_atom": -0.877, "structure_is_from": "the Materials Project"}], "energy_above_that_mixture_meV_per_atom": 5}, "notes_on_the_results": {"notes": ["The relaxed crystal is itself among the listed phases, one built by analogy with a form of LaPdIn₂.", "No lower state came from starting with parallel or opposed spins."]}, "run_times": {"relaxation_and_ground_state": ["The learned potential PET-MAD, first guess at the structure, which DFT may not use (8 atoms): 17 s on 4 vCPUs (AMD EPYC).", "r²SCAN single point, 7 runs (8 atoms): from 11 s (192 k-points, light settings) to 23 s (192 k-points, spin-polarised, light settings) on 4 vCPUs, summing to 2.0 min.", "r²SCAN single point, 4 runs (16 atoms, 96 k-points, spin-polarised, light settings): 12 to 16 s each on 16 vCPUs (AMD EPYC), summing to 54 s.", "r²SCAN relaxation (8 atoms, 240 k-points, 5 steps): 10 s on 16 vCPUs (AMD EPYC).", "r²SCAN single point with band energies (8 atoms, 300 k-points, bands at 244 k-points): 12 s on 16 vCPUs (AMD EPYC).", "Together these used 30 vCPU-minutes."]}}